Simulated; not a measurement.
{"material": "amorphous N₃₄H₃₃Si₃₃ at 2.210 g/cm³", "family": "covalent amorphous films", "design": {"base": "Si", "second": "H", "second_percent": 33, "third": "N", "third_percent": 34, "fourth": null, "fourth_percent": 0, "packing": 86}, "nominal_atomic_percent": {"H": 33.0, "N": 34.0, "Si": 33.0}, "method": "One cell of this glass, which learned potentials quenched from the melt and DFT then relaxed. One cell's values scatter about the glass's. Springs hindered gas molecules from forming while it was hot, and where there is Si they also hinder any O from bonding to C or H. The density is an input. So fast a quench leaves far more dangling bonds than a real film has, and the composition may really crystallise or unmix. VASP then calculated the cells in r²SCAN+rVV10 at one k-point, without spin. A cell counts as relaxed if no force is over 0.15 eV/Å. A learned potential proposes how the ions follow a strain or a field, and directions in which it slides are pinned. That can leave one cell's modulus a fifth too high. The moduli are Voigt's averages, an upper bound. Neighbours are counted within 0.4 Å of the sum of their covalent radii but not across four-membered rings, and their means are over the atoms other than hydrogen. The mean bond length averages each kind of bond's median, and leaves out bonds to hydrogen. The formation energy is from the elements' crystals and molecules, whose runs had their own cutoff and k-meshes, with no correction. The electrons' responses are plain r²SCAN's. The spectrum is of independent electrons on a finer mesh, with the empty bands raised by HSE06's shift. The index is at 633 nm, from ε∞ in a finite field, with that spectrum's dispersion. A defect's absorption can pull a cell's index below √ε∞.", "check_against_measurements": {"summary": "Against measurements on deposited films, at their measured densities, this method's mean error, and its root-mean-square error in a change, were: Young's modulus 15% high and 31% (9 cases, and 4 with no value); index 31% high and 76% (10 cases, and 7 with no value); dielectric constant κ 4% low and 23% (13 cases, and 1 with no value). Over amorphous materials of all sorts, they were 1% high and 2% for 50 bond lengths, and 1% high and 13% for 53 coordination numbers. The index did no better than predicting no change. No formation energy or thermal conductivity was compared.", "properties": {"Young's modulus": {"bar": "missed, with an error in a change of 31%, against a bar of 22% and 143% for predicting no change", "least_change_taken_as_resolved": "37%"}, "dielectric constant κ": {"bar": "missed, with an error in a change of 23%, against a bar of 15% and 40% for predicting no change", "least_change_taken_as_resolved": "27%"}, "mean bond length": {"bar": "missed, with an error in a change of 2.7% among films, against a bar of 2% and 22% for predicting no change", "least_change_taken_as_resolved": "4%"}, "mean coordination number": {"bar": "missed, with an error in a change of 13% (15% among films), against a bar of 10% and 69% for predicting no change", "least_change_taken_as_resolved": "17%"}}, "failed": {"refractive index": "an error in a change of 76%, against a bar of 3.5% and 18% for predicting no change"}}, "atoms_in_the_cell": {"H": 43, "N": 45, "Si": 43}, "density_g_per_cm3": 2.21, "youngs_modulus_gpa": 106.228, "mean_coordination": 3.534, "mean_bond_length_angstrom": 1.763, "formation_energy_ev_per_atom": -0.667, "pressure_gpa": -2.164, "static_dielectric_constant": 6.179, "refractive_index": 1.925, "bulk_modulus_gpa": 62.225, "shear_modulus_gpa": 43.698, "electronic_dielectric_constant": 3.572, "hse06_gap_between_levels_at_gamma_ev": 3.14, "failures": [], "structure_from_the_learned_potential": {"cubic_cell_side_angstrom": 11.223, "positions_angstrom": {"H": [[2.354, 0.119, 3.646], [2.944, 8.737, 4.263], [6.639, 4.78, 8.707], [7.952, 5.915, 10.373], [2.096, 7.313, 1.384], [4.302, 0.689, 5.24], [9.07, 4.781, 3.592], [3.444, 8.778, 7.54], [6.49, 2.579, 0.975], [5.133, 8.409, 11.108], [4.701, 6.918, 9.099], [2.166, 10.528, 0.766], [5.089, 7.913, 4.379], [6.446, 6.996, 0.834], [5.453, 4.572, 0.235], [5.814, 6.408, 6.559], [4.027, 3.287, 4.993], [6.09, 1.11, 6.372], [4.849, 10.655, 2.394], [4.765, 10.77, 7.343], [3.678, 4.411, 2.593], [5.477, 3.947, 7.445], [11.021, 10.91, 1.798], [1.275, 4.475, 4.195], [0.698, 9.63, 4.196], [6.52, 0.151, 1.22], [3.13, 6.429, 4.947], [5.912, 3.629, 3.376], [8.526, 3.769, 11.218], [0.478, 5.215, 5.958], [4.214, 0.419, 10.467], [9.885, 4.55, 1.963], [4.448, 8.299, 2.25], [4.179, 9.674, 9.17], [6.444, 8.819, 8.216], [2.706, 4.387, 6.629], [6.175, 0.981, 3.595], [0.164, 6.678, 1.778], [1.175, 7.14, 3.75], [7.808, 5.136, 1.243], [2.994, 6.398, 7.47], [2.126, 0.01, 9.882], [4.12, 6.549, 0.407]], "N": [[9.973, 3.086, 6.534], [6.843, 3.467, 3.753], [10.497, 2.397, 0.809], [10.919, 8.339, 10.959], [2.159, 6.929, 9.953], [10.85, 0.422, 5.47], [6.88, 8.963, 2.747], [9.827, 8.455, 6.663], [5.401, 9.353, 0.163], [10.587, 2.633, 3.829], [11.179, 0.304, 2.611], [9.282, 9.669, 3.985], [8.224, 1.212, 10.775], [10.841, 5.762, 6.042], [8.47, 1.367, 2.416], [3.769, 2.087, 7.403], [10.257, 2.474, 9.416], [9.273, 4.669, 8.326], [10.398, 5.51, 10.926], [6.463, 11.065, 9.229], [8.958, 7.486, 1.635], [3.894, 2.524, 0.711], [0.736, 1.081, 8.015], [5.711, 2.534, 9.711], [3.655, 4.478, 9.216], [10.735, 11.115, 10.374], [7.444, 8.052, 5.408], [8.015, 5.243, 5.803], [7.964, 10.459, 6.799], [8.804, 9.242, 9.329], [7.958, 6.956, 7.99], [2.324, 10.83, 6.478], [1.876, 2.523, 2.621], [2.211, 4.731, 0.487], [7.903, 1.858, 8.014], [1.921, 2.383, 10.156], [0.877, 4.301, 8.941], [1.065, 9.386, 8.638], [8.913, 10.151, 1.023], [10.853, 7.028, 8.542], [1.384, 8.006, 6.233], [6.913, 6.26, 3.349], [2.311, 0.28, 1.003], [1.656, 2.25, 5.516], [8.274, 1.495, 5.133]], "Si": [[7.826, 5.56, 8.97], [6.493, 7.809, 4.002], [3.084, 3.067, 6.113], [0.809, 11.005, 9.203], [7.504, 6.476, 1.717], [2.894, 3.589, 1.656], [1.088, 0.81, 6.342], [7.418, 9.897, 8.386], [3.431, 6.206, 8.847], [10.132, 1.808, 2.384], [0.686, 2.529, 8.957], [10.735, 5.317, 9.239], [5.42, 3.104, 0.121], [7.52, 0.9, 6.55], [9.914, 1.911, 5.258], [1.753, 0.807, 2.503], [8.575, 9.065, 2.37], [3.885, 0.464, 6.638], [9.512, 4.767, 6.471], [9.292, 8.0, 8.251], [11.121, 7.331, 6.672], [8.642, 9.255, 5.635], [2.955, 1.355, 11.061], [2.649, 6.424, 0.366], [7.945, 0.414, 1.064], [0.777, 7.967, 9.612], [2.104, 9.27, 7.194], [2.221, 4.084, 10.09], [9.844, 4.055, 0.59], [5.114, 10.371, 10.053], [5.391, 9.378, 1.901], [1.053, 3.03, 4.062], [7.058, 1.432, 9.48], [7.708, 4.913, 4.098], [4.668, 3.223, 8.436], [9.934, 1.428, 10.68], [9.271, 2.846, 8.099], [9.774, 9.69, 10.748], [2.196, 7.557, 4.731], [10.782, 10.541, 4.13], [10.393, 6.977, 0.751], [7.255, 6.686, 6.433], [7.366, 1.831, 3.703]]}}, "structure_relaxed_by_dft": {"cubic_cell_side_angstrom": 11.223, "positions_angstrom": {"H": [[2.325, 0.075, 3.663], [2.852, 8.694, 4.178], [6.955, 4.509, 8.668], [7.797, 5.731, 10.426], [2.215, 7.186, 1.628], [4.214, 0.852, 5.224], [9.13, 4.744, 3.555], [3.446, 8.777, 7.382], [6.578, 2.61, 0.971], [5.157, 8.637, 10.888], [4.804, 6.903, 9.215], [2.384, 10.451, 0.833], [5.025, 7.815, 4.207], [6.457, 6.975, 0.778], [5.442, 4.555, 0.313], [5.651, 6.178, 6.025], [3.964, 3.392, 4.992], [6.099, 1.146, 6.327], [4.864, 10.619, 2.462], [4.777, 10.8, 7.262], [3.679, 4.34, 2.638], [5.42, 4.086, 7.452], [10.982, 10.875, 1.806], [1.305, 4.479, 4.146], [0.731, 9.682, 4.184], [6.584, 0.061, 1.491], [2.768, 6.391, 4.885], [5.96, 3.637, 3.349], [8.549, 3.763, 11.198], [0.516, 5.29, 5.989], [5.65, 0.674, 11.208], [9.964, 4.522, 1.905], [4.47, 8.282, 2.157], [4.105, 10.033, 9.303], [6.224, 8.901, 8.139], [2.658, 4.466, 6.687], [6.183, 0.989, 3.588], [0.214, 6.729, 1.653], [0.915, 7.319, 3.66], [7.87, 5.099, 1.207], [3.002, 6.49, 7.627], [2.058, 11.179, 9.931], [4.218, 6.419, 0.568]], "N": [[9.987, 3.109, 6.501], [6.893, 3.471, 3.716], [10.486, 2.339, 0.776], [10.869, 8.318, 10.824], [2.299, 6.997, 10.151], [10.854, 0.44, 5.475], [6.885, 8.919, 2.682], [9.618, 8.246, 6.872], [5.328, 9.535, 0.116], [10.605, 2.614, 3.813], [11.162, 0.269, 2.612], [9.285, 9.584, 4.046], [8.181, 1.151, 10.781], [10.862, 5.816, 5.988], [8.504, 1.355, 2.429], [3.78, 2.159, 7.403], [10.229, 2.472, 9.407], [9.359, 4.733, 8.261], [10.44, 5.475, 10.869], [6.294, 11.205, 9.06], [8.981, 7.456, 1.584], [3.933, 2.477, 0.724], [0.738, 1.078, 8.039], [5.742, 2.637, 9.702], [3.656, 4.506, 9.293], [10.643, 11.07, 10.27], [7.319, 8.021, 5.39], [8.042, 5.268, 5.762], [7.913, 10.44, 6.793], [8.529, 9.283, 9.372], [7.372, 6.915, 7.97], [2.324, 10.89, 6.474], [1.871, 2.471, 2.614], [2.23, 4.691, 0.537], [7.931, 1.871, 8.013], [1.955, 2.313, 10.215], [0.9, 4.217, 9.009], [1.112, 9.369, 8.61], [8.95, 10.129, 1.029], [0.23, 6.823, 8.44], [1.216, 8.171, 6.146], [6.983, 6.248, 3.286], [2.331, 0.228, 0.994], [1.644, 2.297, 5.543], [8.282, 1.489, 5.138]], "Si": [[7.891, 5.614, 8.963], [6.465, 7.777, 3.93], [3.06, 3.149, 6.147], [0.804, 10.963, 9.204], [7.53, 6.455, 1.645], [2.93, 3.517, 1.653], [1.076, 0.85, 6.366], [7.22, 9.944, 8.391], [3.493, 6.254, 8.996], [10.159, 1.785, 2.367], [0.703, 2.493, 9.044], [10.835, 5.377, 9.161], [5.446, 3.078, 0.15], [7.522, 0.891, 6.573], [9.915, 1.923, 5.252], [1.775, 0.751, 2.475], [8.591, 9.026, 2.358], [3.877, 0.533, 6.635], [9.551, 4.817, 6.431], [8.872, 7.761, 8.508], [11.078, 7.344, 6.816], [8.58, 9.135, 5.751], [3.134, 1.2, 10.969], [2.738, 6.376, 0.514], [7.94, 0.374, 1.094], [0.878, 7.926, 9.58], [2.088, 9.3, 7.14], [2.235, 4.014, 10.152], [9.894, 4.026, 0.518], [4.95, 10.882, 10.246], [5.39, 9.394, 1.818], [1.067, 3.026, 4.049], [7.015, 1.445, 9.478], [7.763, 4.915, 4.069], [4.682, 3.31, 8.471], [9.883, 1.38, 10.63], [9.278, 2.902, 8.079], [9.671, 9.649, 10.653], [1.957, 7.619, 4.666], [10.757, 10.514, 4.165], [10.401, 6.97, 0.641], [7.039, 6.6, 6.356], [7.39, 1.823, 3.698]]}}, "run_times": ["melt and quenches on learned NEPs in LAMMPS, and an anneal on PET-MAD-S 1.6, 6 runs (129 to 131 atoms): 5,701 to 7,152 s each on 4 vCPUs (AMD EPYC).", "r²SCAN+rVV10 relaxation in VASP, 6 runs (129 to 131 atoms): 1,120 to 1,937 s each on 16 vCPUs (AMD EPYC).", "r²SCAN response to a field in VASP, 4 runs (129 to 131 atoms): 1,012 to 2,135 s each on 16 vCPUs (AMD EPYC).", "r²SCAN+rVV10 force constants in VASP, 3 runs (129 to 131 atoms): 643 to 1,249 s each on 16 vCPUs (AMD EPYC, Intel Xeon).", "r²SCAN+rVV10 elastic constants in VASP, 6 runs (129 to 131 atoms): 1,106 to 1,511 s each on 16 vCPUs (AMD EPYC).", "HSE06 levels in VASP, 4 runs (129 to 131 atoms): 97 to 163 s each on 16 vCPUs (AMD EPYC, Intel Xeon).", "r²SCAN optical spectrum in VASP, 4 runs (129 to 131 atoms): 473 to 687 s each on 16 vCPUs (AMD EPYC).", "r²SCAN+rVV10 force constants in VASP, with no result: 465 s on 16 vCPUs (AMD EPYC)."]}